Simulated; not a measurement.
{"film": "amorphous Al₂O₃", "guest": "Ca", "method": "Plane-wave PAW DFT in our DFT code, at Γ, in fixed periodic cells with one added atom of the guest. Many starts were proposed by a learned potential, and r²SCAN found every structure here, with a cutoff of 330 eV, coarse grids and a held total spin. Energies are single points at those structures, with a free spin and the program's search for lower electronic states, in r²SCAN, r²SCAN+rVV10 and PBEsol at 570 eV, and in HSE06 and DD-PBE0 at 510 eV. (The cutoffs are smooth, and the program's warnings quote their upper ends, 10% higher.) Another method may prefer another site, spin or path than r²SCAN's. DD-PBE0 is PBE0 with 1/ε∞ of exact exchange, here 0.36. A full shell with a wide gap was tested for a magnetic state only in r²SCAN. There is no spin–orbit coupling, and no thermal or zero-point term. A cell's highest filled and lowest empty Kohn–Sham levels are given where they lie at the guest, shifted for its images, which can put them outside the gap.", "cells": "The film is modelled by 6 periodic cells, with no surface, which were chosen from 8 for a low energy and a wide gap. First the learned potential PET-MAD-S 1.6 quenched them from the melt at a median rate of about 60 K/ps, with springs to keep hot anions from pairing. r²SCAN, in an earlier build of our DFT code, then aged each by keeping whichever of over 100 local disturbances lowered it, and r²SCAN+rVV10 relaxed it to zero stress. This record uses 4 of them.", "check_against_measurements": "We found no measured energy of solution or charge level to check these against. Ten ions' bonds in silica, two silicate glasses and As₂Se₃ were a mean of 3.7% from those in X-ray absorption, and mostly too long, which missed our mark of 3%. The measured ions have compensating charges nearby, which these lack, and six are in a glass of another composition.", "known_errors": "Cells scatter by a median 0.14 eV, and in 10 trials another seed's first search moved the stablest energy by a mean of 0.15 eV (each about 6% of a typical one), and at worst by 0.65 eV. In cells four times as large, 9 energies at charge +1 moved by a mean of 0.02 eV (about 1%), 16 at +2 by 0.10 eV (2%), and 10 at higher charges by 0.25 eV (5%), and at worst by 0.53 eV. About a tenth of charged sites have a potential that is centred away from the guest, and can be further off. VASP's r²SCAN, at the same structures, differed from 21 energies of solution by a mean of 0.04 eV (1.5%). A search twice as hard found a site over 0.1 eV lower for 16 of 81 charges, and ended that much higher for 3. Real films have rarer and deeper sites, and other defects, than a few small cells do, and their density may differ.", "film_alone": {"atoms_in_a_cell": {"Al": 44, "O": 66}, "density_g_per_cm3": 3.18, "r²SCAN_permittivity_at_Γ_as_a_median_of_three_cells": {"static": 7.99, "optical": 2.79}, "gap_at_Γ_eV": {"r²SCAN": 4.46, "r²SCAN+rVV10": 4.38, "PBEsol": 3.7, "HSE06": 5.53, "DD-PBE0": 7.41}}, "definitions": "An energy of solution is that of moving one atom from its own crystal (fcc Ca, relaxed in each semilocal method on a dense mesh), or from the vacuum, to the lowest site found in a cell. Any electrons go to or from the middle of that method's gap. A real contact sets another Fermi level, and each eV higher adds the charge × 1 eV, so a negative energy needn't mean that the metal dissolves. A charge is the whole cell's, and needn't be the guest's oxidation state. Its images are corrected by Kumagai and Oba's scheme. Charges from 0 to +2 were tried. A learned potential relaxed over 100 starts in a cell, in its voids and its bonds, and at each charge r²SCAN relaxed the lowest few and some others. In cell 1 r²SCAN also started from low sites found there for Pb, Au and Sb. In cell 2 r²SCAN also started from low sites found there for Cd, Ti and Mg. In cell 3 r²SCAN also started from low sites found there for Mo, Rh and Bi. In cell 4 r²SCAN also started from low sites found there for Zr, Pb and Mo. The guest replaces no atom, so a slow reaction with the film could end lower. A charge has values only if r²SCAN leaves no loose electron, hole or spin in the film in at least half of the cells, though the film's own bonds may take up or give a pair of electrons. A level under 0 or over the gap lies in a band. Two of the film's atoms count as bonded up to 0.33 Å over their covalent radii's sum, unless both are Si, Ge, B or P and they share two or more N, O or C neighbours. A bond is listed as broken or made only if their distance also changes by over 0.5 Å, and a metal's contacts with metals, Si or Ge aren't listed.", "stablest_charge_at_mid-gap": {"r²SCAN": "+2", "r²SCAN+rVV10": "+2", "PBEsol": "+2", "HSE06": "+2", "DD-PBE0": "+2"}, "its_mean_energy_of_solution_eV": {"from_its_crystal": {"r²SCAN": -3.91, "r²SCAN+rVV10": -4.19, "PBEsol": -4.16}, "from_the_free_atom": {"r²SCAN": -6.01, "r²SCAN+rVV10": -6.43, "PBEsol": -6.26, "HSE06": -6.09, "DD-PBE0": -6.51}}, "methods_agree_on": {"the_sign_from_its_crystal": true, "the_sign_from_the_free_atom": true}, "by_charge": {"+2": {"mean_from_its_crystal_eV": {"r²SCAN": -3.91, "r²SCAN+rVV10": -4.19, "PBEsol": -4.16}, "mean_from_the_free_atom_eV": {"r²SCAN": -6.01, "r²SCAN+rVV10": -6.43, "PBEsol": -6.26, "HSE06": -6.09, "DD-PBE0": -6.51}, "r²SCAN_lowest_sites": {"cell 1": {"from_its_crystal_eV": -3.74, "charge_correction_in_that_eV": 0.76, "film's_bonds_changed": {"broken": {"Al–O": 6}, "made": {"Al–O": 6}}, "neighbours_Å": "O 2.29, O 2.32, O 2.47, O 2.54, O 2.55, O 2.56, O 3.00", "guest's_Bader_charge_e": 1.63, "cell's_moment_μB": 0, "highest_filled_level": {"over_the_film's_valence_edge_eV": -0.45, "share_on_the_guest": 0.01}, "atoms_within_3.6_Å_of_the_guest_xyz": "O -1.35 -0.61 -1.75; O 0.47 1.32 -1.85; O 1.66 -1.63 0.84; O -2.01 -0.23 1.54; O -1.90 1.61 -0.54; O 1.48 2.01 0.56; Al -1.29 1.14 -2.28; O 1.84 -0.90 -2.19; Al 1.12 2.79 -1.03; O 3.23 0.25 -0.49; O -1.08 -2.88 1.18; Al -3.14 0.88 0.50; Al 2.81 -1.56 -0.74; Al -2.65 -1.86 0.75; Al 0.71 -3.10 1.15; Al 2.19 0.85 -2.68; Al 3.21 1.39 0.79"}, "cell 2": {"charge_correction_in_that_eV": 0.85, "film's_bonds_changed": {"broken": {"Al–O": 8}, "made": {"Al–O": 9}}, "neighbours_Å": "O 2.13, O 2.24, O 2.27, O 2.28, O 2.56, O 2.90", "guest's_Bader_charge_e": 1.6, "cell's_moment_μB": 0, "atoms_within_3.6_Å_of_the_guest_xyz": "O 0.35 -0.67 2.00; O 1.40 -1.45 -0.98; O -1.95 0.57 -1.02; O 0.44 2.21 -0.33; O 0.50 0.54 -2.45; O -2.33 -0.57 1.63; O -0.67 -2.94 0.30; Al -1.28 0.44 -2.75; Al 1.77 -0.69 -2.50; Al -3.18 -0.36 -0.07; Al 0.83 -3.04 -0.67; Al 0.60 2.40 -2.12; Al 2.11 2.48 0.18; Al -1.19 -0.95 3.02; O 1.84 2.08 1.93; Al 0.94 1.02 3.11; Al -2.05 2.54 -1.01; O 3.37 1.15 -0.07"}, "cell 3": {"from_its_crystal_eV": -3.72, "charge_correction_in_that_eV": 0.57, "film's_bonds_changed": {"broken": {"Al–O": 15}, "made": {"Al–O": 17}}, "neighbours_Å": "O 2.21, O 2.23, O 2.25, O 2.31, O 2.48, O 2.53, O 2.57", "guest's_Bader_charge_e": 1.57, "cell's_moment_μB": 0, "atoms_within_3.6_Å_of_the_guest_xyz": "O 1.82 0.04 1.26; O -1.26 -0.62 -1.73; O 0.11 2.07 -0.88; O 1.43 -0.59 -1.72; O -1.01 1.60 1.61; O 0.70 -2.40 0.36; O -0.46 -1.09 2.28; Al -2.68 -0.83 -0.81; Al 1.57 -1.63 1.86; Al 0.02 -0.74 -2.98; Al 1.20 -2.58 -1.34; Al -0.69 0.48 3.05; Al 0.19 3.00 1.21; O -3.18 0.66 -0.13; O -2.57 -2.15 0.33; Al -1.67 -2.31 1.83; Al 3.31 0.56 0.56; Al -2.74 1.87 1.01; Al 1.75 2.80 -1.23; Al -0.54 2.47 -2.48; O 3.13 1.46 -1.02"}, "cell 4": {"from_its_crystal_eV": -4.38, "charge_correction_in_that_eV": 0.79, "film's_bonds_changed": {"broken": {"Al–O": 15}, "made": {"Al–O": 19}}, "neighbours_Å": "O 2.31, O 2.31, O 2.42, O 2.47, O 2.57, O 2.65", "guest's_Bader_charge_e": 1.65, "cell's_moment_μB": 0, "atoms_within_3.6_Å_of_the_guest_xyz": "O 2.13 -0.21 -0.87; O -0.25 0.44 2.26; O -1.25 0.83 -1.90; O 0.32 -2.26 0.95; O 0.63 2.44 0.52; O -2.54 -0.76 -0.01; Al -0.27 2.17 1.99; Al -2.78 0.25 -1.42; O 2.24 -0.56 2.17; Al 1.89 -1.43 -2.11; O 0.79 -2.76 -1.65; Al 0.78 -0.41 3.40; Al 1.99 -2.26 1.80"}}}}, "charges_with_no_value": {"0": "In r²SCAN an electron lies in the film, away from the guest, in most or all of the cells.", "+1": "In r²SCAN an electron lies in the film, away from the guest, in most or all of the cells."}, "run_times": ["the guest's starting places, by geometry alone, 4 runs: 8 to 11 s each on 4 vCPUs (Intel Xeon).", "relaxations with a learned potential, and not DFT, 24 runs (111 atoms): 4 to 26 s each on one shared H100.", "relaxations at each charge, in r²SCAN at the searches' cutoff, in our DFT code, 4 runs (111 atoms): 332 to 518 s each on 8 vCPUs (AMD EPYC, Intel Xeon).", "relaxations at each charge, in r²SCAN at the searches' cutoff, in our DFT code, 7 runs (111 atoms): 2 to 154 s each on 4 vCPUs (AMD EPYC, AMD EPYC 9755, Intel Xeon).", "relaxations of the film with the guest taken out, in r²SCAN at the searches' cutoff, in our DFT code, 8 runs (110 atoms): 35 to 112 s each on 4 vCPUs (AMD EPYC, AMD EPYC 9755).", "single points in r²SCAN, with the search for lower states, in our DFT code, 8 runs (110 atoms): 32 to 85 s each on 8 vCPUs (AMD EPYC 9755, Intel Xeon).", "single points in r²SCAN, then r²SCAN+rVV10, then PBEsol, with the search for lower states, in our DFT code, 8 runs (110 to 111 atoms): 32 to 76 s each on 8 vCPUs (AMD EPYC, AMD EPYC 9755, Intel Xeon).", "single points in HSE06, then DD-PBE0, with the search for lower states, in our DFT code, 4 runs (110 atoms): 12 to 19 s each on one H200.", "single points in HSE06, then DD-PBE0, with the search for lower states, in our DFT code, 4 runs (111 atoms): 14 to 56 s each on one H100.", "the free atom in r²SCAN, in our DFT code (1 atoms): 54 s on 8 vCPUs (AMD EPYC).", "the free atom in r²SCAN+rVV10, in our DFT code (1 atoms): 56 s on 8 vCPUs (AMD EPYC).", "the free atom in PBEsol, in our DFT code (1 atoms): 7 s on 8 vCPUs (AMD EPYC).", "the free atom in HSE06, in our DFT code (1 atoms): 33 s on 8 vCPUs (AMD EPYC).", "the free atom in DD-PBE0, in our DFT code (1 atoms): 59 s on 8 vCPUs (AMD EPYC).", "the guest's own crystal, relaxed in r²SCAN, in our DFT code (1 atoms): 35 s on 8 vCPUs (AMD EPYC).", "the guest's own crystal, relaxed in r²SCAN+rVV10, in our DFT code (1 atoms): 47 s on 8 vCPUs (AMD EPYC).", "the guest's own crystal, relaxed in PBEsol, in our DFT code (1 atoms): 14 s on 8 vCPUs (AMD EPYC)."]}